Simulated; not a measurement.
{"formula": "Sr2Mg4Au3In", "space_group": "P-4m2", "property": "plasma frequency and Fermi velocity", "method": {"name": "r²SCAN", "program": "The DFT code and BoltzTraP2 26.3.1", "known_error": "In our tests on 28 metals, its plasma frequencies missed the measured ones by 13% in the median and were mostly too high, most of all in the magnets Fe and FeSn, at 1.7 and 2.6 times the measured."}, "notes": ["BoltzTraP2 interpolated the bands from 1350 irreducible k-points. The sums over the Fermi surface are at 300 K, without spin–orbit coupling. The plasma frequency is Drude's, unscreened. All electrons are taken to have one mean free path λ, which isn't calculated. Correlations that make electrons heavier are left out."], "structure": {"cell": {"a": 4.601, "c": 11.617}, "sites": [["Sr", "2g", 0, 0.5, 0.2518], ["Mg", "1a", 0, 0, 0], ["Mg", "1b", 0.5, 0.5, 0], ["Mg", "2g", 0, 0.5, 0.6374], ["Au", "1c", 0.5, 0.5, 0.5], ["Au", "2g", 0, 0.5, 0.8682], ["In", "1d", 0, 0, 0.5]], "relaxed_in": "r²SCAN", "starting_structure": "a calculated one from the Alexandria database"}, "values": {"plasma_frequency_eV": 4.9, "rms_fermi_velocity_1e5_m_per_s": 6.6, "resistivity_times_mean_free_path_1e-16_ohm_m2": 15.0, "lowest_plasma_frequency_eV": 3.18, "highest_plasma_frequency_eV": 5.56, "resistivity_times_mean_free_path_along_best_axis_1e-16_ohm_m2": 11.9, "resistivity_times_mean_free_path_along_worst_axis_1e-16_ohm_m2": 32.1}, "ground_state": {"method": "r²SCAN", "program": "dft", "energy_above_hull_meV_per_atom": 82, "magnetic_order": "none"}, "notes_on_the_results": {"notes": ["The plasma frequency is 5.56 eV in the ab plane and 3.18 along c, with a root mean square of 4.90. On their own k-mesh, these sums have 0.52 states per eV and atom at the Fermi level.", "The resistivity times λ is 11.9 × 10⁻¹⁶ Ω m² in the ab plane and 32.1 along c, with a harmonic mean of 15.0."]}, "run_times": {"this_property": ["r²SCAN single point with band energies (10 atoms, 196 k-points, bands at 40 k-points): 24 s on 4 vCPUs (AMD EPYC).", "r²SCAN single point with band energies, 8 runs (10 atoms, 196 k-points): from 12 s (bands at 92 k-points) to 51 s (bands at 1,350 k-points) on 16 vCPUs (AMD EPYC), summing to 4.3 min.", "BoltzTraP2, band interpolation and Boltzmann transport, 5 runs (10 atoms): from 5 s (8 bands, 40 irreducible k-points) to 23 s (9 bands, 1,350 irreducible k-points) on 4 vCPUs (AMD EPYC), summing to 53 s.", "Together these used 75 vCPU-minutes."]}}